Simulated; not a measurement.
{"formula": "CsMnPO3F3", "space_group": "P2_1", "property": "magnetic ground state among collinear orders", "method": {"name": "r²SCAN+U (U = 1.7 eV on Mn)", "program": "dft", "known_error": "On oxides and halides with a U in our tests, it told rightly whether a magnet has a net moment or is an antiferromagnet in 158 of 184, missed measured ordered moments by 0.3 μB on average, and gave an order to 10 of 11 that really have none. Its competing phases and elements may have used any of our builds. Put on one zero, their energies agreed within 0.13 meV per atom in nine of ten, but about one magnetic run in fifty ended in another state."}, "notes": ["The moments are spins alone, and a site's is that within a sphere whose radius is about 0.4 of its atom's shortest bond.", "A label such as Mn1 counts that element's sites, in the structure's order.", "In our tests on oxides, the gap in r²SCAN with a U missed measured ones by 0.5 eV on average, and was about as often too wide as too narrow."], "caution": "Some of these results are doubtful; see the notes after them.", "structure": {"cell": {"a": 7.595, "b": 9.949, "c": 7.667, "beta": 100.17}, "sites": [["Cs", "2a", 0.2345, 0, 0.2896], ["Cs", "2a", 0.2576, 0.2478, 0.7848], ["Mn", "2a", 0.0228, 0.8708, 0.7655], ["Mn", "2a", 0.2624, 0.6295, 0.4646], ["P", "2a", 0.1641, 0.632, 0.0518], ["P", "2a", 0.3959, 0.3523, 0.3598], ["O", "2a", 0.0394, 0.7115, 0.9119], ["O", "2a", 0.114, 0.4861, 0.0507], ["O", "2a", 0.1784, 0.7034, 0.2308], ["O", "2a", 0.2045, 0.3045, 0.357], ["O", "2a", 0.4156, 0.5046, 0.3656], ["O", "2a", 0.4782, 0.7773, 0.5017], ["F", "2a", 0.0036, 0.5151, 0.3972], ["F", "2a", 0.1259, 0.7594, 0.5583], ["F", "2a", 0.2337, 0.9386, 0.8778], ["F", "2a", 0.3176, 0.5404, 0.6736], ["F", "2a", 0.3559, 0.6426, 0.0067], ["F", "2a", 0.4404, 0.3103, 0.1759]], "relaxed_in": "r²SCAN+U (U = 1.7 eV on Mn)", "starting_structure": "a measured one from the Crystallography Open Database"}, "values": {"magnetic_order": "antiferromagnetic", "kind_of_order_is_decided_in_this_method": false, "net_moment_μB_per_formula_unit": 0.0, "site_moments_μB": {"Mn1": [3.24, -3.24], "Mn2": [3.26, -3.26], "O2": [0.04, -0.04], "F2": [0.04, -0.04]}, "list_of_orders": [{"order": "the ground state's order (spins opposed in all of the Mn1–Mn2 pairs at 3.62 Å, none at 3.99 Å, none at 5.86 Å and all of the Mn2–Mn2 pairs at 6.11 Å)", "energy_meV_per_magnetic_atom": -0.2}, {"order": "parallel spins", "energy_meV_per_magnetic_atom": 0}, {"order": "spins opposed in none of the Mn1–Mn2 pairs at 3.62 Å, none at 3.99 Å, none at 5.86 Å and all of the Mn2–Mn2 pairs at 6.11 Å", "energy_meV_per_magnetic_atom": 0.5}, {"order": "spins opposed in all of the Mn1–Mn2 pairs at 3.62 Å, all at 3.99 Å, none at 5.86 Å and all of the Mn2–Mn2 pairs at 6.11 Å", "energy_meV_per_magnetic_atom": 7.0}]}, "ground_state": {"method": "r²SCAN+U", "program": "dft", "energy_above_hull_meV_per_atom": 0}, "notes_on_the_results": {"notes": ["By their coarse meshes of k-points, the list's energies can be several meV off.", "The magnetic order is undecided, since the lowest states are too close to rank with confidence. One of them has a net moment of 4.0 μB per formula unit, and the values are for another. Spins are opposed in all of the Mn1–Mn2 pairs at 3.62 Å and in none at 3.99 Å. The spins form alternating (101) layers, 2.4 to 2.5 Å apart. The pairs that F bridges at over 140° are Mn–F–Mn at 3.99 Å (157°), all parallel.", "This is the lowest state found from 18 collinear starts. The list's distances and energies, per Mn, are from rougher runs with fewer k-points, on the structure relaxed from parallel spins. With the full k-points, and relaxed only where that promised a gain, this state lies 0.2 meV per Mn below parallel spins. Relaxing this order promised next to no gain, so its structure is the one to which the parallel start relaxed. The gap depends on the order: in r²SCAN+U and on the same k-points, another state, with a net moment of 4.0 μB per formula unit, has a gap that is 0.22 eV narrower. The list leaves out further states, from +0.7 up.", "The electrons with a U may settle in several states, and this is the lowest that a search found in this cell."]}}